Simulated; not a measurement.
{"formula": "Ca5Zn3", "space_group": "I4/mcm", "property": "dilute substitutional solute", "of": {"solute": "Cu"}, "method": {"name": "r²SCAN supercell, relaxed in a fixed cell and corrected for its strain", "program": "dft", "known_error": "In pure non-magnetic metals, plain r²SCAN missed 22 measured heats of solution by 0.13 eV on average and up to 0.5, 32 changes of volume by 0.6 Å³ and up to 3.8, with transition metals' the worst, and 18 bindings with a vacancy by 0.07 eV and up to 0.2, and all three heats at saturation were 0.3 to 0.7 eV too high; no compound was checked; no magnet was checked in this functional."}, "notes": ["One atom of Cu took the place of one of Zn or Ca in a ferromagnetic supercell of 48 atoms that repeats every 9.5 Å, and the atoms were relaxed in the fixed cell. Each of four unlike sites was calculated.", "An element's sites are numbered in the order in which the structure lists them."], "caution": "The crystal's structure or ground state is in some doubt; see the notes after the results.", "values": {"replaces": "Zn", "site": ["Zn", "8h", 0.3868, 0.8868, 0], "heat_of_solution_from_its_element_eV": -0.21, "chemical_potential_of_the_replaced_atom_for_that_heat_from_its_element_eV": -0.51, "heat_of_solution_at_saturation_eV": 0.04, "change_of_volume_Å3_per_solute_atom": -6.6}, "structure": {"cell": {"a": 7.784, "c": 15.521}, "sites": [["Ca", "4c", 0, 0, 0], ["Ca", "16l", 0.1735, 0.6735, 0.1471], ["Zn", "4a", 0, 0, 0.25], ["Zn", "8h", 0.3868, 0.8868, 0]], "relaxed_in": "r²SCAN", "starting_structure": "a calculated one from the Materials Project"}, "ground_state": {"method": "r²SCAN", "program": "dft", "energy_above_hull_meV_per_atom": 0, "magnetic_order": "ferromagnetic"}, "notes_on_the_results": {"notes": ["Its heat of solution on Zn2 is −0.21 eV, counted from fcc Cu (space group Fm-3m), so dissolving it gives off heat. That is for the growth of the host that favours the solute most, with a chemical potential, counted from the element at 0 K, of −0.51 eV for Zn, in equilibrium with elemental Ca. The heat would be 0.04 eV on Zn1, 0.79 eV on Ca1 and 1.34 eV on Ca2, in the growth that favours each. At saturation the heat on Zn2 is 0.04 eV, with chemical potentials, counted from the elements at 0 K, of −0.22 eV for Cu and −0.49 eV for Zn, in equilibrium with solid CaZn (structure by analogy) and solid Ca₂Cu from the Materials Project. That heat depends on how stable solid CaZn really is, for which only a predicted structure was used. The higher the heat at saturation, the less dissolves.", "With the Cu on Zn2, relaxing moves the nearest atom, Zn, by 0.05 Å inwards. The Cu stays on the site, and as nearest neighbours has 1 Zn at 2.44 Å. By the cell's stress and the host's bulk modulus, each atom of Cu would shrink the crystal by 6.6 Å³, or 22% of a mean atom's volume. The Cu has next to no moment. It changes the crystal's net moment by −0.22 μB.", "On Zn1 the Cu would change the volume by −6.3 Å³, and has 10 Ca at 3.24 to 3.96 Å. On Ca1 it would change the volume by −33.0 Å³, and has 4 Zn at 2.61 to 2.71 Å and 8 Ca at 3.37 to 3.73 Å. On Ca2 it would change the volume by −15.8 Å³, ends 1.19 Å off the site, and has 3 Zn at 2.50 to 2.52 Å and 2 Ca at 2.97 Å.", "No site between the atoms was calculated. Each cell was relaxed again after the Cu had been pushed 0.3 Å off its place, so that no symmetry could hold it. That gained no more than 0.02 eV. A lower form may still have been missed. Zero-point motion and the entropy of vibrations are left out.", "The remaining notes are on the crystal's structure and ground state.", "DFT often gives a metal weak moments that the real one lacks, so this one's may not be real."]}, "run_times": {"this_property": ["Choice of a supercell: 2 s on 16 vCPUs (AMD EPYC).", "r²SCAN single point, 15 runs (spin-polarised): from 2.9 min (48 atoms, 15 k-points) to 26 min (48 atoms, 120 k-points) on 16 vCPUs (AMD EPYC), summing to 2.4 h.", "r²SCAN relaxation in a fixed cell, 12 runs (48 atoms, 15 k-points, spin-polarised): from 2.7 min (3 steps) to 9.4 min (4 steps) on 16 vCPUs (AMD EPYC), summing to 56 min.", "Together these used 53 vCPU-hours.", "Its runs, timed or not, include those on the perfect crystal, but not any shared ones behind its elements' energies and its competing phases."]}}